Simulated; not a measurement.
{"formula": "NHS2O4Cl2", "space_group": "P2_1/c", "property": "Bader charges", "method": {"name": "r²SCAN+rVV10, with Bader's analysis of the density", "program": "our DFT code", "known_error": "In our tests on over 100 crystals, our DFT code's and VASP's mean charges of an element differed by 0.01 e in the median, and by about 0.3 e at most, in perchlorates, where our DFT code's match a calculation with all the electrons."}, "notes": ["A Bader charge is not an oxidation state: in a salt it's usually smaller, and in an alloy it also counts how the atoms share the space.", "Our own script averages the atoms' charges, and gives any maximum of the density on a bond between two like atoms of a non-metal or metalloid to those atoms.", "The remaining notes are on the crystal's structure and ground state.", "In a crystal of molecules, the gap in r²SCAN+rVV10 was typically 35 to 45% narrower than by G₀W₀ in our tests."], "structure": {"cell": {"a": 7.618, "b": 9.761, "c": 9.172, "beta": 110.3}, "sites": [["N", "4e", 0.1175, 0.2406, 0.2536], ["H", "4e", 0.1391, 0.2211, 0.3687], ["S", "4e", 0.0848, 0.6881, 0.3733], ["S", "4e", 0.3061, 0.2231, 0.7134], ["Cl", "4e", 0.24, 0.6394, 0.9072], ["Cl", "4e", 0.4045, 0.093, 0.1808], ["O", "4e", 0.0578, 0.6581, 0.5159], ["O", "4e", 0.1598, 0.5925, 0.294], ["O", "4e", 0.2519, 0.152, 0.5683], ["O", "4e", 0.4359, 0.1662, 0.8513]], "relaxed_in": "r²SCAN+rVV10", "starting_structure": "a measured one from the Crystallography Open Database"}, "values": {"mean_charges_e": {"N": -1.56, "H": 0.55, "S": 3.35, "Cl": -0.19, "O": -1.33}, "mean_basin_volumes_Å3": {"N": 13.6, "H": 2.2, "S": 5.4, "Cl": 29.5, "O": 18.2}}, "ground_state": {"method": "r²SCAN+rVV10", "program": "our DFT code", "energy_above_hull_meV_per_atom": 94, "magnetic_order": "none"}, "run_times": {"this_property": ["Our DFT code, r²SCAN+rVV10 single point with Bader charges (40 atoms, 72 k-points): 46 s on 16 vCPUs (Intel Xeon)."]}}